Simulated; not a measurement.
{"molecule": "AlMe", "what": "The cross section and rate for the ionisation of methylaluminium by electrons, with its polarisability, in the gas", "formula": "CH3Al", "ligands": {"Me": "methyl"}, "about": "Each species is calculated as one molecule in vacuum, in its lowest form found. Molecules are chosen to fill series, and some have never been made.", "series": ["The ions of MMe, in the gas", "The ions of AlX, in the gas", "The ions of AlHₙMe, in the gas", "The ions of AlMeₙ, in the gas", "The ions of AlMeFₙ, in the gas", "The ions of AlMeClₙ, in the gas", "The ions of AlMeBrₙ, in the gas", "The ions of AlMeIₙ, in the gas", "The ions of AlMe(NH2)ₙ, in the gas", "The ions of AlMe(NMe2)ₙ, in the gas", "The ions of AlMe(OH)ₙ, in the gas", "The ions of AlMe(OMe)ₙ, in the gas"], "method": {"structure": "The lowest form found of the neutral, a singlet, from starts that the learned potential OrbMol-v2 proposed. It was relaxed in ωB97X-D3(BJ), in PySCF.", "cross_section": "The binary-encounter-Bethe (BEB) model of Kim and Rudd (Phys. Rev. A 50, 3954), a formula with no fitted constant, on the binding and kinetic energies of Hartree–Fock orbitals from PySCF 2.15.1. Those are in def2-TZVP. The level with the largest share (96%) of the orbital that ωB97X-D3(BJ)'s ion lacks is moved to ωB97M-V's vertical ionisation energy, as is any that lies above that, and the others keep Hartree–Fock's energies, which are often too deep. The rates depend strongly on those levels, so they're rougher than the peak. It's the total over all the ions that a collision gives, but leaves out excitation followed by autoionisation. Orbitals of like energies are listed together. Atoms beyond Ne have that basis uncontracted, and SBKJC core potentials, after Huo and Kim (Chem. Phys. Lett. 319, 576). Ionisation from those cores is left out.", "on_G₀W₀'s_levels": "The same sum, on ωB97X-D3(BJ)'s orbitals in that basis, with their binding energies from PySCF's G₀W₀ (density-fitted, by analytic continuation), and with no level moved. Each estimates a band of the photoelectron spectrum, without spin–orbit coupling, though beyond about 20 eV a real band often breaks up into satellites. Levels that DFT puts deeper than 40 eV only keep DFT's energies, and are marked so. A level's make-up is Löwdin's, in the free atoms' orbitals.", "dipole_and_polarisability": "ωB97M-V without its VV10 term, in PySCF, with all electrons in x2c-TZVPPall and diffuse functions. The polarisability is the electronic part alone, from the dipole in small static fields."}, "checks_against_measurements": ["On 13 measured peak cross sections of main-group molecules (etchants, CO2 and halides of Si, Ga, Ge and Sn), BEB on Hartree–Fock's levels is off by a mean of 1.54 Å² (20.6%), and it misses the limits that were set beforehand (20% in values, 50% in their differences, and 85% of those with the right sign). Its mean signed error is -9.8%, and its largest is 3.71 Å². Its differences between related molecules are 38% off, and 10 of the 11 that are clearly not zero have the right sign. On those 13, BEB on G₀W₀'s levels is off by 22.7%, and misses the limits too. On 7 more (alcohols, oxides of nitrogen and C2H2), which are too few to judge, the two are off by 12.5% and 20.6%, or 16.1% and 19.5% with a rough value for SiMe4.", "The rates, and the cross sections away from the peak, aren't checked.", "On 240 measured photoelectron bands up to 20 eV, of 50 small closed-shell molecules with no metal (matched in order), G₀W₀ is off by a mean of 0.24 eV (1.6%) and at most 1.0 eV, which passes the limit of 3% that was set beforehand. On 58 measured first bands of closed shells, many with heavy atoms, G₀W₀ is off by a mean of 0.15 eV (1.3%) and at most 0.5 eV, which passes the limit of 3% that was set beforehand. Radicals' aren't checked.", "On 16 measured polarisabilities (of hydrides, halides, three metallocenes and OsO4), ωB97M-V is off by a mean of 0.31 Å³ (3.6%), which passes the limit of 6% that was set beforehand, as do its trends. It had no case like this one, so this counts as unchecked."], "vertical_ionisation_energy_eV": {"ωB97M-V": 7.77, "PBE0-D3(BJ)": 7.68, "r²SCAN-D4": 7.59, "B2GP-PLYP-D3(BJ)": 7.71, "CCSD(T)": 7.88}, "Hartree–Fock_orbitals_[binding_eV,kinetic_eV,electrons]": [[7.6, 12.9, 2, "moved to the ionisation energy"], [12.8, 18.2, 2], [14.5, 24.6, 4], [24.8, 31.8, 2], [304.3, 435.9, 2]], "BEB_cross_section_Å²": {"8 eV": 0.0878, "10 eV": 0.887, "12 eV": 1.58, "15 eV": 2.6, "20 eV": 4.36, "30 eV": 6.24, "50 eV": 7.21, "70 eV": 7.06, "100 eV": 6.45, "200 eV": 4.69, "500 eV": 2.58, "1000 eV": 1.52}, "its_peak": {"eV": 54, "Å²": 7.22}, "BEB_rate_coefficient_for_Maxwellian_electrons_m³_per_s": {"kT = 2 eV": {"value": 8.6e-16, "with_the_methods'_highest_and_lowest_ionisation_energies": [8e-16, 9.8e-16]}, "kT = 3 eV": {"value": 4.4e-15, "with_the_methods'_highest_and_lowest_ionisation_energies": [4.1e-15, 4.8e-15]}, "kT = 5 eV": {"value": 1.9e-14, "with_the_methods'_highest_and_lowest_ionisation_energies": [1.8e-14, 2e-14]}, "kT = 10 eV": {"value": 7.1e-14, "with_the_methods'_highest_and_lowest_ionisation_energies": [6.9e-14, 7.4e-14]}}, "on_G₀W₀'s_levels": {"G₀W₀_levels_[binding_eV,kinetic_eV,electrons,make-up]": [[7.9, 15.2, 2, "44% Al 3s, 28% Al 3p"], [12.3, 16.7, 2, "54% C 2p, 40% Al 3s"], [13.8, 25.0, 4, "58% C 2p, 38% H 1s"], [21.8, 32.4, 2, "51% C 2s, 39% H 1s"], [278.4, 435.5, 2, "99% C 1s", "DFT's"]], "BEB_cross_section_Å²": {"8 eV": 0.0311, "10 eV": 0.744, "12 eV": 1.38, "15 eV": 2.54, "20 eV": 4.37, "30 eV": 6.39, "50 eV": 7.44, "70 eV": 7.3, "100 eV": 6.68, "200 eV": 4.87, "500 eV": 2.68, "1000 eV": 1.58}, "its_peak": {"eV": 54, "Å²": 7.46}, "BEB_rate_coefficient_for_Maxwellian_electrons_m³_per_s": {"kT = 2 eV": 7.6e-16, "kT = 3 eV": 4e-15, "kT = 5 eV": 1.8e-14, "kT = 10 eV": 7.1e-14}, "agreement": "Its first level, at 7.91 eV, is 2% above ωB97M-V's vertical ionisation energy. Its peak is 3% above that on Hartree–Fock's levels, and its rate at kT = 3 eV is 8% below theirs."}, "in_ωB97M-V": {"dipole_moment_D": 0.41, "mean_polarisability_Å³": 9.04}, "atoms_in_ωB97X-D3(BJ)_Å": "Al 0.000 0.000 0.000; C 1.124 -0.849 -1.400; H 0.803 -0.557 -2.409; H 2.180 -0.564 -1.301; H 1.078 -1.945 -1.350", "run_times": ["ωB97X-D3(BJ) relaxations of a neutral species, with its vibrations, and its single points in four functionals and with spin–orbit coupling, and its ions at that structure, its Hartree–Fock orbitals and its dipole in small fields, in PySCF (5 atoms): 60 s on 4 vCPUs (AMD EPYC).", "ωB97X-D3(BJ) single points of a neutral and its cation, with the neutral's Hartree–Fock orbitals and G0W0 levels, in PySCF (5 atoms): 18 s on 4 vCPUs (Intel Xeon)."]}